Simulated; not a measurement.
{"formula": "NbPd5Zn", "space_group": "P4/mmm", "property": "relaxed structure and formation energy", "method": {"name": "r²SCAN", "program": "dft", "known_error": "On alloys and other crystals with few anions or none in our tests, it missed measured formation enthalpies by 0.05 eV per atom and volumes by 1.5% on average. Its competing phases and elements may have used any of our builds. Put on one zero, their energies agreed within 0.13 meV per atom in nine of ten, but about one magnetic run in fifty ended in another state."}, "notes": ["A learned potential took the relaxation's first steps, and DFT finished it. No distortion of lower symmetry was looked for, except any that an order of spins or orbitals brings, so the crystal may be unstable against one.", "The hull is built from a list of measured and predicted phases of these elements, in the same method. Most of those were relaxed by a learned potential and then loosely by DFT, which in a few left the potential's cell as it was.", "In our tests the cohesive energies of 22 transition metals missed by 0.4 eV per atom on average, and a compound carries its elements' errors in proportion.", "The states at the Fermi level are averaged over about 0.1 eV.", "A label such as Pd1 counts that element's sites, in the structure's order.", "The formation energy is relative to bcc Nb, fcc Pd (ferromagnetic in r²SCAN, unlike the real metal; the moments lower that metal by about 10 meV per Pd atom) and hcp Zn.", "Our list of phases has no other structure of this formula, so none was compared."], "structure": {"cell": {"a": 3.984, "c": 6.896}, "sites": [["Nb", "1a", 0, 0, 0], ["Pd", "1c", 0.5, 0.5, 0], ["Pd", "4i", 0, 0.5, 0.2733], ["Zn", "1d", 0.5, 0.5, 0.5]], "relaxed_in": "r²SCAN", "before_relaxation": {"source": "a calculated one from the Alexandria database", "space_group": "P4/mmm", "cell": {"a": 4.016, "c": 7.004}, "sites": [["Nb", "1a", 0, 0, 0], ["Pd", "1c", 0.5, 0.5, 0], ["Pd", "4i", 0, 0.5, 0.2724], ["Zn", "1d", 0.5, 0.5, 0.5]]}}, "values": {"formation_energy_eV_per_atom": -0.419, "energy_above_hull_meV_per_atom": 51, "cohesive_energy_eV_per_atom": 4.48, "band_gap_eV": 0.0, "states_at_fermi_level_per_eV_per_atom": 0.19, "unenhanced_sommerfeld_coefficient_mJ_per_K2_per_mol_of_atoms": 0.45, "density_g_per_cm3": 10.47, "volume_Å3_per_atom": 15.64, "magnetic_order": "none", "dimensions_of_bonding": 3, "is_polar": false, "nearest_neighbours_Å": {"Pd–Zn": 2.53, "Nb–Pd": 2.74, "Pd–Pd": 2.74}, "neighbours": {"Nb": "12 Pd (8 at 2.74 and 4 at 2.82 Å) [cuboctahedron]", "Pd1": "8 Pd at 2.74 Å and 4 Nb at 2.82 Å [cuboctahedron]", "Pd2": "2 Zn at 2.53 Å, 2 Nb at 2.74 Å and 7 Pd (2 at 2.74, 4 at 2.82 and 1 at 3.13 Å)", "Zn": "8 Pd at 2.53 Å [cube]"}, "shortest_distances_of_other_pairs_Å": {"Nb–Nb": 3.98, "Zn–Zn": 3.98}, "lowest_mixture_of_other_formulas": [{"formula": "NbPd6Zn", "space_group": "P4/mmm", "share_of_atoms": 0.571, "formation_energy_eV_per_atom": -0.453, "structure_is_from": "Alexandria"}, {"formula": "NbPd3", "space_group": "Pmmn", "share_of_atoms": 0.286, "formation_energy_eV_per_atom": -0.442, "structure_is_from": "the Materials Project"}, {"formula": "PdZn", "space_group": "P4/mmm", "share_of_atoms": 0.143, "formation_energy_eV_per_atom": -0.596, "structure_is_from": "the Materials Project"}], "energy_above_that_mixture_meV_per_atom": 51}, "notes_on_the_results": {"notes": ["No lower state came from starting with parallel spins."]}, "run_times": {"relaxation_and_ground_state": ["The learned potential PET-MAD, first guess at the structure, which DFT may not use (7 atoms): 11 s on 4 vCPUs (AMD EPYC).", "r²SCAN single point, 5 runs (7 atoms): from 7 s (294 k-points, light settings) to 14 s (810 k-points) on 4 vCPUs, summing to 48 s.", "r²SCAN relaxation (7 atoms, 384 k-points, 8 steps): 20 s on 4 vCPUs (AMD EPYC).", "r²SCAN single point with band energies (7 atoms, 392 k-points, bands at 205 k-points): 15 s on 4 vCPUs (AMD EPYC).", "Together these used 6.3 vCPU-minutes."]}}